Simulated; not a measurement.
{"formula": "KLiZnO2", "space_group": "C2/m", "property": "dielectric response", "method": {"name": "r²SCAN perturbation theory, at 0 K", "program": "dft", "known_error": "In our tests against measurements, in r²SCAN, electronic permittivities of main-group and closed-shell compounds were typically 4% too high (65 crystals), and static ones under 20 were 4% off (85, mostly measured at room temperature)."}, "notes": ["The indices and the reflectance, at normal incidence, hold well below the gap and above the vibrations, and the polarisability is by Clausius and Mossotti's relation. A single permittivity is a mean over directions, and the single index and the reflectance follow from the mean electronic permittivity. The principal indices are listed lowest first, and the birefringence is their spread.", "Tensors have x along a and y in the plane of a and b, and a Born tensor is that of the atom at its site's listed position, with a row for each direction of the field. An element's sites are numbered in the structure's order.", "The listed frequencies are harmonic, at Γ and transverse, with each degenerate set given once. Stability away from Γ wasn't calculated.", "The remaining notes are on the crystal's structure and ground state.", "The gap in r²SCAN is typically 20 to 30% too narrow, by our tests."], "structure": {"cell": {"a": 10.758, "b": 3.331, "c": 8.196, "beta": 120.06}, "sites": [["K", "4i", 0.163, 0, 0.1305], ["Li", "4i", 0.3411, 0, 0.555], ["Zn", "4i", 0.0441, 0, 0.6827], ["O", "4i", 0.1617, 0, 0.5616], ["O", "4i", 0.4626, 0, 0.1946]], "relaxed_in": "r²SCAN", "starting_structure": "a calculated one from the Materials Project"}, "values": {"static_permittivity": 9.48, "electronic_permittivity": 3.19, "ionic_permittivity": 6.29, "refractive_index": 1.79, "principal_refractive_indices": [1.756, 1.776, 1.828], "birefringence": 0.072, "reflectance_below_the_gap": 0.08, "electronic_polarisability_Å3_per_formula_unit": 6.41, "static_permittivity_tensor": [[10.6, 0, 1.31], [0, 8.79, 0], [1.31, 0, 9.06]], "electronic_permittivity_tensor": [[3.1, 0, -0.03], [0, 3.34, 0], [-0.03, 0, 3.14]], "born_charges_e": [{"site": "K", "mean": 1.19, "tensor": [[1.16, 0, 0.04], [0, 1.08, 0], [0.04, 0, 1.34]]}, {"site": "Li", "mean": 0.92, "tensor": [[1.11, 0, 0.04], [0, 0.93, 0], [0.05, 0, 0.72]]}, {"site": "Zn", "mean": 1.76, "tensor": [[1.52, 0, -0.18], [0, 2.18, 0], [-0.18, 0, 1.59]]}, {"site": "O1", "mean": -1.9, "tensor": [[-2.24, 0, 0], [0, -1.64, 0], [-0.07, 0, -1.81]]}, {"site": "O2", "mean": -1.98, "tensor": [[-1.55, 0, 0.1], [0, -2.55, 0], [0.16, 0, -1.83]]}], "infrared_active_frequencies_cm-1": [105, 121, 160, 235, 241, 281, 378, 411, 445, 468, 551, 555], "permittivity_that_each_adds": [0.58, 1.29, 0.83, 0.44, 1.05, 0.3, 0.35, 0.06, 0.6, 0.4, 0.19, 0.2], "other_optical_frequencies_cm-1": [80, 100, 116, 145, 176, 196, 236, 299, 303, 399, 441, 444, 516, 568, 603], "highest_polar_longitudinal_frequency_cm-1": 648}, "ground_state": {"method": "r²SCAN", "program": "dft", "energy_above_hull_meV_per_atom": 0, "magnetic_order": "none"}, "notes_on_the_results": {"notes": ["Of the 6.29 that the ions add to the mean permittivity, 1.29 comes from the vibration at 121 cm⁻¹ (kinetic energy 71% K, 14% O and 12% Zn), 1.05 from that at 241 cm⁻¹ (66% O and 29% Zn) and 0.83 from that at 160 cm⁻¹ (70% K and 21% Zn). The lowest vibration that adds 0.1 or more is at 105 cm⁻¹ (72% K and 22% Zn), and adds 0.58. The polar vibrations' mean frequency, weighted by what each adds and taken over inverse squares, is 172 cm⁻¹.", "The lowest optical vibration's kinetic energy is 82% K and 15% Zn, and the highest one's 91% Li.", "The structure's symmetry forbids piezoelectricity."]}, "run_times": {"this_property": ["r²SCAN DFPT Γ-point phonons, permittivity and Born charges with their ground state (10 atoms, 108 k-points, further k-points of its own for the field's response): 21 s on 16 vCPUs (AMD EPYC)."]}}